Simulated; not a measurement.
{"material": "amorphous W₆₃Ir₃₇", "nominal_atomic_percent": {"Ir": 37.0, "W": 63.0}, "how_its_cells_were_made": "The learned potential PET-MAD-S 1.6 cooled 6 melts of about 100 atoms (starting temperature 2900 to 3000 K) at 24 to 210 K/ps, with its pressure corrected to DFT's, to 45% of their starting temperature, and then to 300 K in a few ps. VASP, in r²SCAN at one k-point, without spin, then relaxed each glass's atoms and volume at 0 K. So fast a quench leaves more disorder than a real glass has, and the composition may really crystallise or unmix.", "cell": "Number 1 of 5. One cell's values scatter about the glass's.", "atoms_in_the_cell": {"Ir": 36, "W": 62}, "structure": {"method": "A learned potential's quench, relaxed in r²SCAN by VASP.", "cubic_cell_side_angstrom": 11.573, "positions_angstrom": {"Ir": [[8.43, 3.1, 9.6], [6.04, 5.64, 5.46], [4.53, 6.69, 10.42], [6.69, 8.46, 9.72], [7.99, 2.69, 2.99], [1.21, 3.53, 1.54], [0.8, 9.06, 7.29], [5.36, 6.88, 2.98], [8.15, 0.98, 11.16], [1.69, 2.03, 10.85], [10.95, 4.2, 5.25], [9.19, 7.49, 9.12], [4.96, 9.42, 7.83], [0.71, 4.56, 10.58], [5.18, 1.76, 3.82], [2.78, 7.49, 3.88], [3.0, 7.84, 6.58], [1.61, 9.99, 11.18], [1.87, 3.86, 6.09], [6.95, 9.39, 2.95], [4.01, 0.48, 11.04], [0.83, 7.55, 2.07], [0.69, 0.09, 8.71], [0.31, 11.44, 4.22], [11.0, 8.16, 11.46], [8.48, 4.79, 4.72], [0.29, 6.96, 9.07], [3.53, 8.17, 1.29], [2.5, 1.09, 6.62], [4.74, 10.45, 4.36], [4.77, 4.21, 8.81], [8.48, 9.86, 8.18], [3.13, 3.6, 3.71], [7.24, 4.69, 7.44], [4.34, 1.53, 8.6], [10.85, 1.35, 2.07]], "W": [[10.91, 9.56, 9.31], [7.05, 9.8, 5.79], [2.28, 9.92, 2.7], [3.11, 10.92, 8.78], [1.13, 5.4, 3.54], [8.07, 3.93, 0.47], [7.19, 0.21, 3.95], [8.85, 11.36, 1.86], [10.8, 5.7, 1.01], [10.45, 2.9, 0.1], [5.82, 2.65, 10.66], [4.97, 6.71, 7.86], [2.64, 8.32, 9.17], [7.94, 5.72, 2.34], [7.01, 2.76, 5.45], [1.68, 0.6, 1.46], [11.25, 10.15, 1.75], [6.94, 5.56, 9.79], [6.47, 11.23, 9.14], [9.27, 8.28, 1.99], [5.32, 0.42, 6.35], [9.45, 9.92, 4.17], [8.8, 9.82, 10.94], [6.27, 7.91, 0.81], [10.35, 6.71, 3.98], [6.71, 2.11, 8.05], [0.1, 4.58, 7.84], [4.55, 11.23, 1.94], [3.29, 5.55, 1.89], [6.54, 10.55, 0.42], [5.15, 8.14, 5.24], [2.3, 3.04, 8.53], [9.56, 5.89, 6.94], [6.32, 1.68, 1.36], [8.42, 6.81, 11.51], [7.31, 7.55, 7.25], [9.72, 1.5, 4.62], [11.15, 2.46, 9.22], [3.79, 2.49, 1.35], [1.85, 6.89, 11.25], [3.24, 4.38, 11.06], [7.88, 7.4, 4.47], [10.92, 0.21, 11.07], [8.26, 0.42, 6.46], [9.87, 5.16, 9.88], [10.22, 3.9, 2.75], [5.7, 5.02, 0.64], [4.46, 3.05, 6.24], [9.29, 3.12, 7.07], [0.8, 2.41, 3.96], [2.88, 0.85, 3.87], [2.58, 10.3, 5.68], [5.72, 4.25, 3.22], [0.53, 8.8, 4.58], [9.34, 0.61, 8.87], [4.43, 9.45, 10.78], [3.57, 5.6, 5.41], [0.69, 6.57, 6.13], [9.84, 8.36, 6.34], [10.74, 10.86, 6.52], [11.54, 1.79, 6.65], [2.57, 5.66, 8.28]]}}, "density": {"method": "The volume that VASP's r²SCAN gave after the learned potential's quench.", "known_error": "Against 31 measured amorphous metals it was 3% high on average, and its root-mean-square error in a change was 9%.", "g_per_cm3": 19.6}, "resistivity": {"method": "Calculated by the Kubo–Greenwood formula, in r²SCAN without spin, by our plane-wave PAW DFT code, at 500 eV on a shifted 3×3×3 mesh. The formula's delta function is broadened to a half-width of 0.1 eV at 1/e of its height. The conductivity is averaged over the axes. The structure is VASP's relaxed one, with no thermal motion, so the temperature enters only by the Fermi function. Spin–orbit coupling, localisation beyond the cell, and a real sample's impurities, voids and surfaces are left out.", "known_error": "It narrowly missed our bar on 93 measured amorphous metals with under 40% of Mn, Fe and Co. It was about 10% low on average, and the root-mean-square error of the logarithm was 26% (32% among films), against 53% for one constant. By a split made afterwards, the 71 that are based on transition metals give 21% against 28%, with 83% of clearly different pairs in the right order, where our bar is 85%. All ten that measure over 300 µΩ cm came out at 0.4 to 0.7 of that. Only one of the 93 held nitrogen, and none was a boride or phosphide of an early transition metal.", "at_300_k_microohm_cm": 158.0, "at_other_broadenings_microohm_cm": {"0.05 eV": 159.0, "0.2 eV": 156.0, "0.4 eV": 148.0}, "notes_on_the_results": {"cautions": ["Among the checked alloys that were calculated at 100 to 200 µΩ cm, one constant did as well as this method (22%), so a small difference from another such alloy may not be real."]}}, "density_of_states": {"method": "Our sums over the same levels, in r²SCAN without spin, by our plane-wave PAW DFT code, each broadened by exp(−x²/s²) with s = 0.15 eV, and counting both spins.", "known_error": "It wasn't checked against measurements. A measured Sommerfeld coefficient is larger than the bare one, by the electrons' coupling to vibrations and spins.", "at_the_fermi_level_per_ev_and_atom": 0.66}, "run_times": ["r²SCAN ground state and Kubo–Greenwood sums in our DFT code (98 atoms): 376 s on 16 vCPUs (AMD EPYC)."]}